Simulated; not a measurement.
{"formula": "VMnRu2", "space_group": "P4/mmm", "property": "Mössbauer parameters", "of": {"nucleus": "99Ru"}, "method": {"name": "r²SCAN", "program": "dft", "known_error": "In our tests its isomer shifts missed 11 measured ones by 0.06 mm/s on average, of a range of 1.9."}, "notes": ["The parameters are for atoms at rest. Velocities are for the γ ray of 89.4 keV. The coupling is eQVzz, for the excited level's tabulated quadrupole moment Q of +231 mb (Stone, IAEA, INDC(NDS)-0833, 2021).", "The hyperfine field rests on the calculated magnetic order, leaves out its orbital and dipolar parts, which can be as large, and isn't given as a value. In our tests on two oxides, with parallel spins, it was 0.9 and 2.9 times the measured one.", "The isomer shift is against Ru metal, from the density at the nucleus by a straight line that is fitted to the measured shifts of 11 sites. Four of those are complex ions, which we calculated in salts of our own choice. We haven't compared this nucleus's calculated couplings with measured ones.", "The gradients are those of the magnetic state, whose order, uneven filling of the orbitals or slight distortion can give a site a gradient or an asymmetry that the structure's symmetry forbids.", "The remaining notes are on the crystal's structure and ground state.", "r²SCAN can give a metal moments that are too large, or that the real one lacks, and can choose the wrong order."], "structure": {"cell": {"a": 4.195, "c": 3.041}, "sites": [["V", "1a", 0, 0, 0], ["Mn", "1c", 0.5, 0.5, 0], ["Ru", "2e", 0, 0.5, 0.5]], "relaxed_in": "r²SCAN", "starting_structure": "a calculated one from the Open Quantum Materials Database"}, "values": {"sites": {"Ru": {"isomer_shift_mm_per_s": -0.02, "quadrupole_coupling_mm_per_s": -0.19, "Vzz_1e21_V_per_m2": -2.46, "asymmetry": 0.65, "Vzz_axis": "at right angles to c", "contact_hyperfine_field_T": null}}}, "ground_state": {"method": "r²SCAN", "program": "dft", "energy_above_hull_meV_per_atom": 8, "magnetic_order": "ferromagnetic"}, "notes_on_the_results": {"notes": ["At Ru the calculation gives a contact hyperfine field of −26.4 T, counted as positive along the crystal's net spin moment.", "By Löwdin's projections, Ru's d orbitals hold 7.41 electrons, and dxy + dx²−y² − (dxz + dyz)/2 − dz² is −0.08, with z along the axis of Vzz. These counts move charge from anions to cations, so they compare only between sites with like neighbours, and to about 0.03 electron. A positive imbalance makes Vzz more positive, but uneven p orbitals, which aren't counted, often outweigh it.", "The remaining notes are on the crystal's structure and ground state.", "The crystal lies 8 meV per atom above another structure of this formula, one from the Materials Project in space group Fm-3m."]}, "run_times": {"this_property": ["r²SCAN single point with electric field gradients, 2 runs (4 atoms, spin-polarised): 38 s (7,056 k-points) and 83 s (18,050 k-points) on 16 vCPUs (AMD EPYC).", "r²SCAN single point (4 atoms, 3,840 k-points, spin-polarised): 83 s on 4 vCPUs (AMD EPYC).", "Together these used 38 vCPU-minutes."]}}